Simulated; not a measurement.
{"formula": "Eu3Al2Ge4", "space_group": "C2/m", "property": "magnetic ground state among collinear orders", "method": {"name": "r²SCAN", "program": "dft", "known_error": "On compounds whose moments are Eu's in our tests, it told rightly whether a magnet has a net moment or is an antiferromagnet in 40 of 65, gave a net moment to 25 of the 51 antiferromagnets, and gave moments to all 6 that have no magnetic order. Its competing phases and elements may have used one too. Put on one zero, their energies agreed within 0.13 meV per atom in nine of ten, but about one magnetic run in fifty ended in another state."}, "notes": ["The moments are spins alone, and a site's is that within a sphere whose radius is about 0.4 of its atom's shortest bond.", "A label such as Eu1 counts that element's sites, in the structure's order.", "The polarisation is averaged over about 0.1 eV.", "Eu's filled 4f levels lie too high, and can add states of one spin at the Fermi level, so the polarisation may be far too large.", "r²SCAN puts Eu's filled 4f levels too high, which narrows the gap of a compound of divalent Eu or closes it, and its volume can be 5% too small.", "r²SCAN can choose the wrong magnetic order in a metal."], "caution": "Some of these results are doubtful; see the notes after them.", "structure": {"cell": {"a": 12.123, "b": 4.167, "c": 8.741, "beta": 110.97}, "sites": [["Eu", "2a", 0, 0, 0], ["Eu", "4i", 0.3921, 0, 0.3142], ["Al", "4i", 0.2984, 0, 0.6508], ["Ge", "4i", 0.1008, 0, 0.3905], ["Ge", "4i", 0.2881, 0, 0.9447]], "relaxed_in": "r²SCAN", "starting_structure": "a calculated one from the Open Quantum Materials Database"}, "values": {"magnetic_order": "ferromagnetic", "kind_of_order_is_decided_in_this_method": true, "net_moment_μB_per_formula_unit": 21.01, "magnetisation_T": 1.19, "site_moments_μB": {"Eu1": 6.83, "Eu2": 6.8, "Ge1": -0.05}, "spin_polarisation_at_fermi_level_percent": 89, "list_of_orders": [{"order": "parallel spins", "energy_meV_per_magnetic_atom": 0}, {"order": "spins opposed in none of the Eu2–Eu2 pairs at 3.36 Å, none of the Eu1–Eu2 pairs at 4.02 Å, all at 4.56 Å and none of the Eu2–Eu2 pairs at 6.88 Å", "energy_meV_per_magnetic_atom": 9.2}, {"order": "spins opposed in none of the Eu2–Eu2 pairs at 3.36 Å, all of the Eu1–Eu2 pairs at 4.02 Å, all at 4.56 Å and none of the Eu2–Eu2 pairs at 6.88 Å", "energy_meV_per_magnetic_atom": 12.2}, {"order": "spins opposed in all of the Eu2–Eu2 pairs at 3.36 Å, none of the Eu1–Eu2 pairs at 4.02 Å, none at 4.56 Å and none of the Eu2–Eu2 pairs at 6.88 Å", "energy_meV_per_magnetic_atom": 19.5}]}, "ground_state": {"method": "r²SCAN", "program": "dft", "energy_above_hull_meV_per_atom": 5}, "notes_on_the_results": {"notes": ["By their coarse meshes of k-points, the list's energies can be several meV off.", "This is the lowest state found from 13 collinear starts. The list's distances and energies, per Eu, are from rougher runs with fewer k-points, on the structure relaxed from parallel spins. With the full k-points, and relaxed only where that promised a gain, the best other state lies 8.6 meV per Eu higher. The list leaves out further states, from +13.9 up."]}}